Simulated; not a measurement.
{"formula": "K2NaGaSb2", "space_group": "Ibam", "property": "relaxed structure and formation energy", "method": {"name": "r²SCAN+rVV10", "program": "dft"}, "notes": ["A learned potential took the relaxation's first steps, and DFT finished it. No distortion of lower symmetry was looked for, except any that an order of spins or orbitals brings, so the crystal may be unstable against one.", "The values with spin–orbit coupling rest on a further run, with no atom moved. All the others leave it out.", "The hull is built from a list of measured and predicted phases of these elements, in the same method. Most of those were relaxed by a learned potential and then loosely by DFT, which in a few left the potential's cell as it was.", "The formation energy is relative to bcc K, bcc Na, α-Ga and rhombohedral Sb.", "Our list of phases has no other structure of this formula, so none was compared.", "Without spin–orbit coupling, a narrow gap in r²SCAN+rVV10 of a compound of Sb, Te, Hg or Tl can be too wide as well as too narrow.", "With spin–orbit coupling a gap in r²SCAN+rVV10 is usually too narrow, so it needn't be nearer the real one than the gap without."], "values": {"formation_energy_eV_per_atom": -0.563, "energy_above_hull_meV_per_atom": 0, "cohesive_energy_eV_per_atom": 2.5, "band_gap_eV": 0.78, "gap_is_direct": false, "least_direct_gap_eV": 0.86, "density_g_per_cm3": 3.59, "volume_Å3_per_atom": 31.92, "magnetic_order": "none", "formation_energy_with_spin_orbit_eV_per_atom": -0.563, "band_gap_with_spin_orbit_eV": 0.65, "least_direct_gap_with_spin_orbit_eV": 0.73, "dimensions_of_bonding": 3, "is_polar": false, "nearest_neighbours_Å": {"Ga–Sb": 2.75, "Na–Sb": 3.12, "K–Sb": 3.47}, "neighbours": {"K": "6 Sb at 3.47 to 4.19 Å, 2 Na at 3.57 Å, 2 Ga at 3.66 Å and 4 K (2 at 4.32 and 2 at 4.33 Å)", "Na": "4 Sb at 3.12 Å, 2 Ga at 3.51 Å, 2 Na at 3.51 Å and 4 K at 3.57 Å", "Ga": "4 Sb at 2.75 Å, 2 Na at 3.51 Å, 2 Ga at 3.51 Å and 4 K at 3.66 Å", "Sb": "2 Ga at 2.75 Å (79° apart), 2 Na at 3.12 Å and 5 K at 3.47 to 3.87 Å [1 more K at 4.19 Å]"}, "lowest_mixture_of_other_formulas": [{"formula": "K2GaSb2", "space_group": "Pnma", "share_of_atoms": 0.476, "formation_energy_eV_per_atom": -0.529, "structure_is_from": "the Materials Project"}, {"formula": "K3Ga2Sb2", "space_group": "Immm", "share_of_atoms": 0.222, "formation_energy_eV_per_atom": -0.493, "structure_is_from": "Alexandria"}, {"formula": "Na3Sb", "space_group": "P6_3/mmc", "share_of_atoms": 0.191, "formation_energy_eV_per_atom": -0.56, "structure_is_from": "the Materials Project"}, {"formula": "K6Na3GaSb4", "space_group": "P6_3/mmc", "share_of_atoms": 0.111, "formation_energy_eV_per_atom": -0.596, "structure_is_from": "the Materials Project"}], "energy_above_that_mixture_meV_per_atom": -28}, "structure": {"cell": {"a": 7.013, "b": 15.556, "c": 7.021}, "sites": [["K", "8j", 0.2366, 0.1689, 0], ["Na", "4a", 0, 0, 0.25], ["Ga", "4b", 0.5, 0, 0.25], ["Sb", "8j", 0.2064, 0.4007, 0]], "relaxed_in": "r²SCAN+rVV10", "before_relaxation": {"source": "a calculated one from the Open Quantum Materials Database", "space_group": "Ibam", "cell": {"a": 7.079, "b": 15.89, "c": 7.129}, "sites": [["K", "8j", 0.2375, 0.1702, 0], ["Na", "4a", 0, 0, 0.25], ["Ga", "4b", 0.5, 0, 0.25], ["Sb", "8j", 0.2055, 0.4008, 0]]}}, "notes_on_the_results": {"notes": ["The relaxed crystal is itself among the listed phases, one from Alexandria.", "No moments survive from a start with parallel spins.", "The band gap is indirect, from Γ to a point near k = (0, 1, 0.17). The least direct gap lies at the zone-boundary point k = (0, 1, 0). Here k is in the reciprocal axes of the conventional cell."], "on_the_method": {"known_error": "On compounds with a large volume per atom in our tests, it missed measured formation enthalpies by 0.06 eV per atom and volumes by 1.7% on average. Its competing phases and elements may have used any of our builds. Put on one zero, their energies agreed within 0.13 meV per atom in nine of ten, but about one magnetic run in fifty ended in another state."}}, "run_times": {"relaxation_and_ground_state": ["The learned potential PET-MAD, first guess at the structure, which DFT may not use (12 atoms): 12 s on 4 vCPUs (AMD EPYC).", "r²SCAN+rVV10 single point, 3 runs (12 atoms): from 10 s (32 k-points) to 27 s (32 k-points, spin-polarised) on 4 vCPUs (Intel Xeon), summing to 62 s.", "r²SCAN+rVV10 relaxation (12 atoms, 48 k-points, 5 steps): 9 s on 16 vCPUs (AMD EPYC).", "r²SCAN+rVV10 single point with band energies (12 atoms, 64 k-points, bands at 59 k-points): 16 s on 16 vCPUs (Intel Xeon).", "r²SCAN+rVV10 single point with band energies (12 atoms, 64 k-points, bands at 15 k-points): 19 s on 4 vCPUs (Intel Xeon).", "r²SCAN+rVV10+SOC single point with band energies, 2 runs (12 atoms, 32 k-points): 8 s (with a search for the band edges over many further k-points) and 22 s (bands at 10 k-points) on 16 vCPUs.", "Together these used 21 vCPU-minutes."]}}